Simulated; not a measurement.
{"formula": "Ni1.5Zn0.5P2O7", "space_group": "C2/m", "property": "random alloy", "of": {"alloy": "(Ni1-xZnx)2P2O7", "x": 0.25}, "method": {"name": "r²SCAN+U (U = 2.4 eV on Ni) on a special quasirandom cell of 88 atoms, at 0 K and without the entropy of mixing; the gap is HSE06's without spin–orbit coupling, from that cell's highest filled level to its lowest empty one", "program": "The DFT code, and icet 4.0 for the arrangement", "known_error": "In our tests on 44 magnetic insulators of 3d metals, HSE06 missed the measured gap, mostly an edge of absorption, by 0.7 eV on average, and was usually too wide."}, "notes": ["The gap is that of one small arrangement, whose outermost levels may lie on a few atoms, so it can differ in a larger cell.", "In our tests two codes' mixing energies differed by up to 1.3 meV per atom, which here would be 0.04 eV in the interaction parameter.", "r²SCAN+U can choose the wrong magnetic order for an end member, or give one to a crystal that really has none.", "The cell holds only 4 Zn atoms, so it is a rough stand-in for a random alloy.", "The distances are means over each shared site's 4 nearest atoms.", "The formation energy is relative to Ni's fitted energy, hcp Zn, black P (measured enthalpies usually start from red P or else from white P, which lies higher) and O₂'s fitted energy."], "structure": {"cell": {"a": 6.585, "b": 8.259, "c": 4.506, "beta": 105.09}, "sites": [[{"Ni": 0.75, "Zn": 0.25}, "4g", 0, 0.3137, 0], ["P", "4i", 0.2096, 0, 0.411], ["O", "2c", 0, 0, 0.5], ["O", "4i", 0.376, 0, 0.7174], ["O", "8j", 0.2145, 0.1514, 0.2278]], "relaxed_in": "r²SCAN+U", "starting_structure": "one between the relaxed Ni2P2O7 and Zn2P2O7, both begun in the structure of Ni2P2O7, which is a calculated one from the Materials Project"}, "values": {"band_gap_eV": 5.07, "mixing_energy_meV_per_atom": -2.5, "interaction_parameter_eV_per_shared_site": -0.072, "formation_energy_eV_per_atom": -2.138, "net_spin_moment_μB_per_atom": 0.0, "mean_sizes_of_spin_moments_in_atomic_spheres_μB": {"Ni": 1.73}, "density_g_per_cm3": 4.14, "volume_Å3_per_atom": 10.75, "volume_above_vegards_law_percent": 1.6, "mean_nearest_neighbour_distances_Å": {"Ni–O": 2.04, "Zn–O": 2.03}}, "ground_state": {"method": "r²SCAN+U", "program": "dft", "energy_above_hull_meV_per_atom": 9}, "notes_on_the_results": {"notes": ["By a learned potential, Zn2P2O7 would distort in this structure and gain 10 meV per atom. Its energy and volume leave that out, while the alloy's cell was free to distort, so the mixing energy may be too low, and the departure from Vegard's law may be the distortion's.", "Among measured and predicted phases the hull is of Ni2P2O7 (P2_1/c) and ZnNiP2O7 (P2_1/c), and lies 11 meV per atom below the end members in this structure, from which the mixing energy is taken.", "The cell's spins were started in the antiferromagnetic order that was found for Ni2P2O7. No other start was tried, so a lower state may exist, and a real alloy's spins may be disordered. The mixing energy is taken from each end member's own lowest state, which for Zn2P2O7 has no moments.", "The structure is the supercell's average, in Ni2P2O7's symmetry, and the atoms lie up to 0.69 Å from its sites. A learned potential took the relaxation's first steps, and DFT finished it."]}, "run_times": {"this_property": ["r²SCAN+U single point, 15 runs: from 5 s (11 atoms, 80 k-points, spin-polarised) to 55 s (11 atoms, 360 k-points, spin-polarised) on 4 vCPUs, summing to 3.9 min.", "r²SCAN+U single point, 4 runs (22 atoms, spin-polarised, light settings): from 6 s (40 k-points) to 7 s (48 k-points) on 16 vCPUs (AMD EPYC), summing to 27 s.", "r²SCAN+U relaxation (11 atoms, 80 k-points, spin-polarised, 5 steps): 11 s on 4 vCPUs (AMD EPYC 9R45).", "r²SCAN+U single point with band energies, 3 runs (22 atoms, 180 k-points, spin-polarised): from 4 s (bands at 101 k-points) to 4 s (bands at 33 k-points) on one H100 GPU, summing to 12 s.", "The learned potential PET-MAD, first guess at the structure, which DFT may not use (11 atoms): 15 s on 4 vCPUs (Intel Xeon).", "r²SCAN single point, 2 runs (11 atoms): 13 s (80 k-points, spin-polarised) and 22 s (324 k-points) on 4 vCPUs (AMD EPYC).", "r²SCAN relaxation (11 atoms, 80 k-points, 6 steps): 13 s on 4 vCPUs (AMD EPYC).", "r²SCAN single point with band energies (11 atoms, 324 k-points, bands at 173 k-points): 13 s on 16 vCPUs (AMD EPYC).", "r²SCAN single point with band energies (11 atoms, 324 k-points, bands at 20 k-points): 18 s on 4 vCPUs (AMD EPYC).", "The learned potential PET-OMat, relaxations of the shaken end members, with the choice of their supercell (88 atoms): 70 s on 4 vCPUs (Intel Xeon).", "icet and the learned potential PET-OMat, search for a special quasirandom structure, and its relaxation to start DFT from (88 atoms): 63 s on 4 vCPUs (Intel Xeon).", "r²SCAN+U relaxation (88 atoms, 18 k-points, spin-polarised, 6 steps): 3.5 min on 16 vCPUs (AMD EPYC).", "r²SCAN+U single point (88 atoms, 48 k-points, spin-polarised): 3.3 min on 16 vCPUs (AMD EPYC).", "r²SCAN+U single point with band energies, 2 runs (88 atoms, 48 k-points, spin-polarised): 6.0 min (bands at 29 k-points) and 8.2 min (bands at 68 k-points) on 16 vCPUs (AMD EPYC).", "HSE06 single point with band energies (88 atoms, 8 k-points, bands at 1 k-point, spin-polarised): 3.7 min on 32 vCPUs (AMD EPYC).", "Together these used 8.3 vCPU-hours and 12 s of an H100.", "Its runs, timed or not, include those on its pure end members."]}}